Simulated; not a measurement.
{"formula": "KLiCe2Se4", "space_group": "Cmcm", "property": "effective masses", "method": {"name": "r²SCAN+rVV10 without spin–orbit coupling or phonons, as the bare bands' conductivity masses, averaged over each edge's carriers at 300 K", "program": "The DFT code and BoltzTraP2 26.3.1", "known_error": "We have no test on magnets or on bands as narrow as its holes', whose masses depend strongly on the functional, and whose real carriers often hop as small polarons."}, "notes": ["A carrier's mass is the harmonic mean over directions.", "The distance to the next band is the least at one k-point, among the states within 0.1 eV of the edge.", "The moments are held in their order, which a real crystal may have lost at 300 K. Another order, even of nearly the same energy, can halve or double a heavy mass.", "Values are capped at 50 mₑ. A heavier mass is only rough, and the interpolation's noise can make it far too light.", "Coordinates of k are in the reciprocal axes of the conventional cell.", "The remaining notes are on the crystal's structure and ground state.", "r²SCAN leaves the 4f electron of trivalent Ce at the Fermi level, which can make an insulator a metal. A partly filled 4f shell has several states in r²SCAN, and a calculation can end in one that is up to 0.1 eV per atom above the lowest.", "Beside the open 4f shell of trivalent Ce, Eu or Yb, the gap in r²SCAN+rVV10 usually opens at the 4f levels, and was 4 to 8 times too narrow in our tests on five oxides.", "r²SCAN+rVV10 can choose the wrong magnetic order, or give one to a crystal that really has none."], "caution": "Some of these results are doubtful; see the notes after them.", "structure": {"cell": {"a": 4.328, "b": 14.267, "c": 14.815}, "sites": [["K", "4c", 0, 0.1088, 0.25], ["Li", "4c", 0, 0.8387, 0.25], ["Ce", "8f", 0, 0.3661, 0.0615], ["Se", "4a", 0, 0, 0], ["Se", "4c", 0, 0.4316, 0.25], ["Se", "8f", 0, 0.2648, 0.6128]], "relaxed_in": "r²SCAN+rVV10", "starting_structure": "a calculated one from the Alexandria database"}, "values": {"electron_mass_mₑ": 1.0, "electron_masses_by_direction_mₑ": {"along a": 0.61, "along b": 0.95, "along c": 4.0}, "electron_density_of_states_mass_mₑ": 1.2, "effective_density_of_conduction_states_at_300_K_per_cm3": 3.2e+19, "conduction_bottom_at": "zone-boundary point k = (0, 1, 0)", "distance_to_the_next_conduction_band_of_its_spin_eV": 0.0, "hole_mass_mₑ": "over 50", "hole_masses_by_direction_mₑ": {"along a": 33, "along b": "over 50", "along c": "over 50"}, "hole_density_of_states_mass_mₑ": 29, "effective_density_of_valence_states_at_300_K_per_cm3": 3.9e+21, "valence_top_at": "zone-boundary point k = (0.5, 0.5, 0)", "distance_to_the_next_valence_band_of_its_spin_eV": 0.0}, "ground_state": {"method": "r²SCAN+rVV10", "program": "dft", "energy_above_hull_meV_per_atom": 8, "magnetic_order": "antiferromagnetic"}, "notes_on_the_results": {"notes": ["Holes, whose edge lies at the zone-boundary point k = (0.5, 0.5, 0): 33.4 mₑ along a, 3500 along b and 15000 along c, with a harmonic mean of 99. Their density-of-states mass, with all bands and valleys, is 29.0 mₑ. Two bands of one spin meet at the edge, to within 5 meV.", "HSE06 puts the valence top at Γ, so the holes' masses may differ from these.", "The gap of these bands, 0.56 eV, is well under HSE06's, 2.44, so their edges may be other states than the real ones, or have other shapes.", "The conduction band may be cerium's 4f, which r²SCAN misplaces."]}, "run_times": {"this_property": ["r²SCAN+rVV10 single point with band energies, 5 runs (16 atoms, 192 k-points, spin-polarised): from 5.9 min (bands at 40 k-points) to 11 min (bands at 320 k-points) on 16 vCPUs (Intel Xeon), summing to 40 min.", "BoltzTraP2, band interpolation and Boltzmann transport (16 atoms, 12 bands, 171 irreducible k-points): 6 s on 4 vCPUs (AMD EPYC).", "Together these used 11 vCPU-hours."]}}